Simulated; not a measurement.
{"formula": "IrP3O9", "space_group": "P-1", "property": "surface energy and band edges", "of": {"face": "(0 0 1)", "termination": "half a plane of Ir, with O at 0.71 Å beneath it as cut"}, "method": {"name": "r²SCAN on a slab, with HSE06 for the band edges that are marked so", "program": "dft", "known_error": "In our tests on ten faces, ionisation energies were on average 0.4 eV off in HSE06 and 0.8 in r²SCAN, and up to 1.1 and 1.7 too low (MgO), and seven faces' affinities 0.3 and 0.4 eV off on average, and up to 0.9 and 1.2; the surface energy is untested."}, "notes": ["The band edges are the crystal's own, and leave out the face's states in the gap.", "The cut leaves half of one plane on each side, and a face that ends in a whole plane can have very different values.", "The cut breaks 8.5 Ir–O (2.05 Å) bonds per nm², for the two new faces together.", "The slab is bare and stoichiometric. A learned potential (PET-OMat) chose its cut and starting positions, from which r²SCAN relaxed it, with its middle held. A reconstruction may have been missed.", "The remaining notes are on the crystal's structure and ground state.", "In our tests on compounds of Rh, Ir, Pd, Pt or Au with oxygen or a halogen, the gap in r²SCAN was typically 30 to 50% narrower than HSE06's, which may itself be too wide.", "With spin–orbit coupling a gap in r²SCAN is usually too narrow, so it needn't be nearer the real one than the gap without."], "caution": "Some of these results are doubtful; see the notes after them.", "values": {"surface_energy_J_per_m2": 1.21, "ionisation_energy_eV": 6.84, "electron_affinity_eV": 4.08, "ionisation_energy_hse06_eV": 6.92, "electron_affinity_hse06_eV": 2.69, "gap_at_face_eV": 0.33, "empty_surface_states_below_conduction_bottom_eV": 2.43, "tensile_surface_stress_averaged_over_directions_N_per_m": 0.0, "outer_atoms_move_out_from_slab_middle_A": {"Ir": -0.64}}, "structure": {"cell": {"a": 5.012, "b": 7.053, "c": 10.382, "alpha": 98.48, "beta": 92.13, "gamma": 92.15}, "sites": [["Ir", "1a", 0, 0, 0], ["Ir", "1g", 0, 0.5, 0.5], ["P", "2i", 0.2363, 0.3076, 0.2303], ["P", "2i", 0.4767, 0.0478, 0.8202], ["P", "2i", 0.4997, 0.3349, 0.6411], ["O", "2i", 0.0858, 0.2925, 0.3505], ["O", "2i", 0.0904, 0.2688, 0.1003], ["O", "2i", 0.1873, 0.0789, 0.8429], ["O", "2i", 0.2042, 0.3538, 0.6254], ["O", "2i", 0.3297, 0.8779, 0.0689], ["O", "2i", 0.3385, 0.6613, 0.4769], ["O", "2i", 0.3807, 0.5133, 0.2387], ["O", "2i", 0.452, 0.8608, 0.3062], ["O", "2i", 0.485, 0.1721, 0.2305]], "relaxed_in": "r²SCAN", "starting_structure": "a calculated one from the Materials Project", "slab": {"atoms": 156, "thickness_A": 30.8, "surface_cell": {"a": 7.05, "b": 10.02, "gamma": 87.8}}}, "ground_state": {"method": "r²SCAN", "program": "dft", "energy_above_hull_meV_per_atom": 0, "magnetic_order": "none"}, "notes_on_the_results": {"notes": ["Relaxing moves O atoms by up to 1.0 Å, so the values are of a face that has rearranged, and may no longer end as it was cut.", "HSE06 changes the step in potential across the face by 0.9 eV, far more than usual, so its band edges are less sure.", "The values leave out spin–orbit coupling, which takes the crystal's gap from 2.77 to 2.62 eV, and can move both band edges.", "Another cut of this face gives 1.24 J/m²."]}, "run_times": {"this_property": ["The learned potential PET-OMat, first guess at the structure, which DFT may not use (26 atoms): 10 s on 4 vCPUs (Intel Xeon).", "The learned potential PET-OMat, screening and relaxations of candidate slabs, 4 runs: from 4.5 min (at most 128 atoms, 1 face) to 16 min (at most 128 atoms, 15 faces) on 16 vCPUs (AMD EPYC), summing to 35 min.", "r²SCAN relaxation in a fixed cell, 13 runs (cell with vacuum): from 23 s (52 atoms, 8 k-points, 6 steps) to 10 min (156 atoms, 9 k-points, 11 steps) on 16 vCPUs, summing to 39 min.", "r²SCAN single point, 19 runs: from 11 s (52 atoms, 45 k-points) to 6.0 min (156 atoms, 48 k-points, cell with vacuum) on 16 vCPUs, summing to 35 min.", "HSE06 single point with band energies (26 atoms, 30 k-points, bands at 6 k-points): 38 s on 16 vCPUs (AMD EPYC).", "r²SCAN single point with band energies, 2 runs (26 atoms, bands at 1 k-point): 7 s (24 k-points) and 8 s (30 k-points) on 4 vCPUs (AMD EPYC).", "r²SCAN single point with band energies, 3 runs (156 atoms, cell with vacuum): from 4.8 min (9 k-points, bands at 14 k-points) to 9.3 min (12 k-points, bands at 17 k-points) on 16 vCPUs, summing to 19 min.", "HSE06 single point, 5 runs (cell with vacuum): from 97 s (52 atoms, 8 k-points) to 6.6 min (104 atoms, 6 k-points) on 16 vCPUs, summing to 17 min.", "Together these used 39 vCPU-hours.", "These runs were for 5 cuts of its faces together."]}}